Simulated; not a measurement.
{"material": "amorphous La₀.₇Ta₀.₃O₁.₈ on InP", "family": "amorphous insulators on silicon, germanium and other cubic channels", "design": {"channel": "InP", "host": "La", "guest": "Ta", "share": 0.3, "nitrogen": 0}, "what": "one cell of amorphous La₀.₇Ta₀.₃O₁.₈", "formula": "La24Ta10O61", "method": "Quenched from the melt with the learned potential PET-MAD, which also gave the vibrations, and relaxed with its cell in r²SCAN (our DFT code). The gap with vibrations is from one snapshot, so its difference from the gap at rest is noisy. A gap is at Γ. It passes over one filled level for every 20 anions, and up to as many empty ones that are spread over fewer than ten atoms. The optical permittivity is from r²SCAN in VASP.", "check_against_measurements": {"summary": "This method failed its check, against internal photoemission from one group on 12 channels and photoemission from seven groups on silicon. Between channels, a change in the insulator's conduction edge over the channel's valence edge was 0.68 eV off (root mean square), where 0.5 was allowed and predicting no change gives 0.70. A change of insulator was 0.69 eV off for electrons, against 0.64, and 0.87 for holes, against 0.92. Without silica, both were about twice as far off as predicting no change. Against internal photoemission, the conduction edges of insulators other than silica lay 0.5 eV too low on silicon, on average, and 0.5 eV too high on germanium. Barriers for holes were 0.7 eV too high on average, and Al₂O₃'s and HfO₂'s on silicon 0.9 to 2.3 eV too high. Nine of the alloy channels weren't compared, SiGe among them. The channel's gap, which the barrier for electrons subtracts, is unchecked, as are the density, the permittivity and the bonds.", "properties": {}}, "caveats": ["By our own rule, a cell is partly crystallised if its cations' strongest Bragg peak is over half a perfect crystal's. Glassy ones have 0.15 to 0.4 of it, and some lie between.", "The hybrid's gaps of these glasses can miss those of real films by about 2 eV either way. Silica's is 9.9 eV against a measured 8.9 (Afanas'ev and Stesmans, 2000)."], "quench_ps": 13.8, "partly_crystallised": false, "density_g_cm3": 6.802, "optical_permittivity_zz": 4.128, "gap_ev": {"r2scan": 4.382, "hse06": 5.492, "dielectric_dependent_pbe0": 6.178, "dielectric_dependent_pbe0_with_vibrations": 5.877}, "cations": {"La": {"anions_around": 7.333, "median_bond_angstrom": 2.504}, "Ta": {"anions_around": 5.5, "median_bond_angstrom": 1.961}}, "largest_force_left_ev_angstrom": 0.071, "structure_from_learned_potential": {"lattice_angstrom": [[11.439, 0.0, 0.0], [0.0, 11.439, 0.0], [0.0, 0.0, 11.439]], "sites_fractional": [["O", 0.0454, 0.4783, 0.6023], ["O", 0.568, 0.5518, 0.6485], ["O", 0.9738, 0.0111, 0.7955], ["La", 0.7912, 0.1297, 0.8272], ["La", 0.9086, 0.4325, 0.7508], ["O", 0.4291, 0.9771, 0.8192], ["Ta", 0.9793, 0.9467, 0.6345], ["O", 0.5911, 0.832, 0.6486], ["La", 0.4891, 0.1254, 0.3019], ["Ta", 0.7016, 0.5168, 0.5514], ["La", 0.4867, 0.0458, 0.9903], ["La", 0.9689, 0.7612, 0.2382], ["O", 0.8783, 0.4502, 0.962], ["O", 0.9327, 0.2384, 0.7351], ["La", 0.0951, 0.39, 0.4241], ["O", 0.0838, 0.0481, 0.2929], ["Ta", 0.044, 0.5131, 0.9919], ["O", 0.6784, 0.9541, 0.8934], ["O", 0.8641, 0.9383, 0.3011], ["O", 0.1086, 0.3705, 0.868], ["O", 0.202, 0.1389, 0.9761], ["Ta", 0.6971, 0.6571, 0.2768], ["La", 0.1203, 0.1678, 0.7735], ["O", 0.2946, 0.3515, 0.3793], ["O", 0.1141, 0.0395, 0.6069], ["La", 0.2457, 0.3268, 0.0353], ["O", 0.1861, 0.8992, 0.8833], ["O", 0.356, 0.1134, 0.4699], ["O", 0.8155, 0.6045, 0.626], ["O", 0.9723, 0.2536, 0.3458], ["O", 0.8283, 0.1634, 0.0262], ["La", 0.4739, 0.4486, 0.3142], ["La", 0.1733, 0.9872, 0.1034], ["Ta", 0.2323, 0.6786, 0.3633], ["Ta", 0.3431, 0.2827, 0.5345], ["O", 0.3684, 0.414, 0.8748], ["La", 0.4532, 0.819, 0.2204], ["O", 0.2322, 0.6333, 0.5255], ["O", 0.7757, 0.4135, 0.4451], ["Ta", 0.3267, 0.8458, 0.8283], ["La", 0.2177, 0.9654, 0.4334], ["La", 0.7809, 0.9853, 0.1184], ["La", 0.4307, 0.6927, 0.5915], ["O", 0.809, 0.9027, 0.6711], ["O", 0.208, 0.5467, 0.003], ["O", 0.7712, 0.5262, 0.2004], ["O", 0.3715, 0.4317, 0.6074], ["O", 0.3385, 0.9967, 0.2406], ["O", 0.3368, 0.6018, 0.2707], ["O", 0.7678, 0.7585, 0.1559], ["O", 0.5152, 0.2925, 0.4546], ["O", 0.5953, 0.4614, 0.9566], ["O", 0.3303, 0.8639, 0.6584], ["La", 0.4189, 0.5984, 0.9832], ["La", 0.4841, 0.0334, 0.627], ["O", 0.039, 0.5895, 0.8338], ["O", 0.6084, 0.0461, 0.4514], ["Ta", 0.6835, 0.823, 0.7925], ["O", 0.7994, 0.1442, 0.2691], ["O", 0.3526, 0.7964, 0.4137], ["O", 0.3359, 0.6771, 0.7989], ["O", 0.5767, 0.9874, 0.1608], ["O", 0.881, 0.0693, 0.5102], ["O", 0.5875, 0.7196, 0.8742], ["O", 0.0782, 0.6035, 0.3531], ["O", 0.9771, 0.6496, 0.0571], ["O", 0.3836, 0.8258, 0.9975], ["O", 0.5615, 0.6378, 0.1655], ["O", 0.585, 0.2228, 0.9272], ["O", 0.8236, 0.6961, 0.3878], ["O", 0.0379, 0.8043, 0.6927], ["O", 0.4274, 0.2094, 0.0993], ["O", 0.7179, 0.3844, 0.6602], ["O", 0.8134, 0.7398, 0.8528], ["La", 0.2173, 0.4979, 0.7432], ["La", 0.7359, 0.8859, 0.4701], ["O", 0.6055, 0.5757, 0.4143], ["O", 0.6421, 0.1563, 0.6831], ["O", 0.0549, 0.3951, 0.1154], ["La", 0.9924, 0.6675, 0.546], ["O", 0.1733, 0.806, 0.2699], ["La", 0.526, 0.36, 0.7514], ["La", 0.0041, 0.7983, 0.8957], ["Ta", 0.5424, 0.3302, 0.0505], ["La", 0.7428, 0.608, 0.0036], ["O", 0.3948, 0.2109, 0.6814], ["O", 0.0046, 0.8682, 0.4797], ["O", 0.4206, 0.4319, 0.1133], ["O", 0.1834, 0.2803, 0.5801], ["La", 0.7188, 0.2261, 0.5102], ["O", 0.6095, 0.7962, 0.3403], ["O", 0.9885, 0.9036, 0.0791], ["Ta", 0.9339, 0.088, 0.3528], ["La", 0.8551, 0.3219, 0.1596], ["O", 0.6278, 0.3167, 0.1863]]}, "structure_after_r2scan": {"lattice_angstrom": [[11.488, 0.216, 0.25], [0.216, 11.975, 0.197], [0.25, 0.197, 10.871]], "sites_fractional": [["O", 0.0553, 0.4883, 0.5964], ["O", 0.5484, 0.5191, 0.6518], ["O", 0.9594, 0.0049, 0.7912], ["La", 0.7898, 0.1478, 0.8144], ["La", 0.9249, 0.4233, 0.7569], ["O", 0.4421, 0.9536, 0.8308], ["Ta", 0.9847, 0.9424, 0.6304], ["O", 0.6003, 0.8391, 0.6474], ["La", 0.4795, 0.1329, 0.2865], ["Ta", 0.6904, 0.4899, 0.5627], ["La", 0.5024, 0.0708, 0.9667], ["La", 0.9737, 0.7787, 0.2504], ["O", 0.8847, 0.4606, 0.9738], ["O", 0.9462, 0.2392, 0.7397], ["La", 0.0933, 0.4014, 0.4028], ["O", 0.0849, 0.0586, 0.2825], ["Ta", 0.0457, 0.5184, 0.0026], ["O", 0.6944, 0.9661, 0.8897], ["O", 0.8692, 0.9579, 0.2997], ["O", 0.1152, 0.3753, 0.8665], ["O", 0.2045, 0.1398, 0.9702], ["Ta", 0.6992, 0.6665, 0.2903], ["La", 0.1268, 0.1592, 0.7672], ["O", 0.2917, 0.3458, 0.3676], ["O", 0.118, 0.0291, 0.5982], ["La", 0.2413, 0.3192, 0.0392], ["O", 0.1895, 0.8965, 0.878], ["O", 0.3448, 0.1094, 0.4591], ["O", 0.8101, 0.5675, 0.6266], ["O", 0.9639, 0.2604, 0.3553], ["O", 0.8286, 0.1778, 0.0191], ["La", 0.4854, 0.4459, 0.3289], ["La", 0.183, 0.9794, 0.0896], ["Ta", 0.2422, 0.6822, 0.3619], ["Ta", 0.3175, 0.2646, 0.5276], ["O", 0.3992, 0.3845, 0.9042], ["La", 0.4692, 0.8345, 0.2083], ["O", 0.2709, 0.6273, 0.5268], ["O", 0.7193, 0.3967, 0.4249], ["Ta", 0.3348, 0.8356, 0.833], ["La", 0.2198, 0.959, 0.4202], ["La", 0.7927, 0.0032, 0.1104], ["La", 0.4592, 0.7072, 0.5714], ["O", 0.8204, 0.8776, 0.6575], ["O", 0.2125, 0.5352, 0.9918], ["O", 0.7687, 0.5358, 0.2154], ["O", 0.3431, 0.3986, 0.615], ["O", 0.3417, 0.9976, 0.2261], ["O", 0.3403, 0.6062, 0.2567], ["O", 0.7681, 0.7675, 0.1642], ["O", 0.4997, 0.2791, 0.4663], ["O", 0.5986, 0.4782, 0.9755], ["O", 0.3438, 0.864, 0.6534], ["La", 0.4101, 0.6, 0.0113], ["La", 0.4713, 0.0259, 0.6209], ["O", 0.0378, 0.592, 0.8325], ["O", 0.6017, 0.0484, 0.4401], ["Ta", 0.6918, 0.8351, 0.7963], ["O", 0.7991, 0.1558, 0.2738], ["O", 0.3553, 0.7985, 0.402], ["O", 0.3488, 0.6767, 0.8026], ["O", 0.5828, 0.0025, 0.1456], ["O", 0.8828, 0.0683, 0.5192], ["O", 0.5949, 0.7387, 0.8884], ["O", 0.0867, 0.6196, 0.369], ["O", 0.9918, 0.6521, 0.0726], ["O", 0.366, 0.8055, 0.0133], ["O", 0.5686, 0.6513, 0.1707], ["O", 0.5995, 0.2399, 0.9191], ["O", 0.8236, 0.7047, 0.4002], ["O", 0.0519, 0.8055, 0.6916], ["O", 0.4245, 0.2134, 0.0895], ["O", 0.7199, 0.3562, 0.6658], ["O", 0.8194, 0.7456, 0.8546], ["La", 0.2234, 0.5155, 0.7401], ["La", 0.7364, 0.8954, 0.464], ["O", 0.6034, 0.5854, 0.431], ["O", 0.618, 0.1423, 0.6852], ["O", 0.0544, 0.4059, 0.1384], ["La", 0.9765, 0.6716, 0.5646], ["O", 0.1779, 0.8099, 0.264], ["La", 0.5069, 0.3274, 0.732], ["La", 0.0076, 0.7957, 0.901], ["Ta", 0.531, 0.3444, 0.0396], ["La", 0.7373, 0.6182, 0.0078], ["O", 0.3558, 0.1853, 0.6893], ["O", 0.0098, 0.8632, 0.4693], ["O", 0.4113, 0.4294, 0.1352], ["O", 0.1567, 0.2653, 0.5584], ["La", 0.7009, 0.214, 0.4944], ["O", 0.6, 0.7944, 0.3649], ["O", 0.9919, 0.9076, 0.0753], ["Ta", 0.9377, 0.1016, 0.3535], ["La", 0.8381, 0.3324, 0.1633], ["O", 0.6117, 0.3175, 0.1883]]}, "run_times": ["r²SCAN and HSE06 on the channel's crystal in our DFT code (8 atoms): 28 s on 16 vCPUs (AMD EPYC).", "melt, quench and vibrations of the glass with PET-MAD, 6 runs (95 atoms): 2,157 to 3,503 s each on 4 vCPUs (AMD EPYC).", "r²SCAN relaxation of the glass in our DFT code, 6 runs (95 atoms): 153 to 1,189 s each on 16 vCPUs (AMD EPYC, Intel Xeon).", "levels of the glass in our DFT code, once with HSE06 and twice with dielectric-dependent PBE0, 6 runs (95 atoms): 379 to 467 s each on 16 vCPUs (AMD EPYC, Intel Xeon).", "melt and quench of the insulator on the channel with PET-MAD, 10 runs (229 atoms): 446 to 1,951 s each on 16 vCPUs (AMD EPYC, Intel Xeon).", "r²SCAN relaxation of the stack in our DFT code, 10 runs (229 atoms): 305 to 992 s each on 16 vCPUs (AMD EPYC, Intel Xeon)."]}